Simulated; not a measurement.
{"property": "capture of carriers at a defect's level", "host": "monoclinic HfO₂", "formula": "HfO2", "space_group": "P2_1/c", "defect": "C on a site of O next to La on a site of Hf", "symbol": "C_O–La_Hf", "level": "(-1/-2)", "lies_on": "site 1 of O's 2 kinds (4 Hf at a mean 2.20 Å in the crystal)", "method": "Every value is calculated by DFT, and not measured, in our plane-wave PAW DFT code. Each is under its method's name: the screened hybrid HSE06; DD-r²SCAN, which is r²SCAN with a share of 1/ε∞ = 0.22 of unscreened exact exchange; the middle-range hybrid HISS; or plain r²SCAN, whose gap is too narrow. The cell has 144 sites, on r²SCAN's lattice, with one mean-value k-point and smooth cutoffs centred on 510 eV (HSE06 and HISS) and 540 eV (DD-r²SCAN and r²SCAN). Each charge's start came from a search of many sites, shapes and spins in r²SCAN and HSE06, on an earlier build. HSE06 relaxed those starts. To find two states that a downhill path joins, one charge's structure is then given the other charge and relaxed. Each method relaxed both states at those spins, and followed each along the line through the minima, with closed shells kept unpolarised. Lower electronic states were searched for at both minima's structures, and not at the other points. The points take a looser SCF tolerance than the default, which moved a test's energy by under 0.2 meV. Where the carrier leaves its orbital on the defect, the difference of the two curves is extended as a straight line. Levels have Kumagai and Oba's correction (Phys. Rev. B 89, 195205), and count from that method's own band edges. The ions beyond the cell are added, as a second vibration that a point charge displaces, to the relaxation energies, Huang–Rhys factors, light, barriers and cross-sections. Cross-sections follow Alkauskas, Yan and Van de Walle (Phys. Rev. B 90, 075202), on each method's anharmonic curves. All take HSE06's electron–phonon coupling with the bands within 26 meV of the edge, uncorrected for the cell's charge, and a point charge's Sommerfeld factor at HSE06's harmonic mean mass. That analysis is by our own code. There is no spin–orbit coupling, dispersion term, vibrational entropy or narrowing of the gap by vibrations.", "lab_check": {"result": "This kind missed most of the marks that were set before it was compared with measurements. Only its levels passed. The figures are HSE06's, mostly for Si, Ge and GaN, and no gate oxide or silicon nitride was checked.", "levels": "Passed in HSE06 and DD-r²SCAN, and missed in the other two. 55 of 57 were found, and missed by 0.13 eV on average (10% of the gap), and by up to 0.67. DD-r²SCAN's missed by 0.13, HISS's by 0.18 and r²SCAN's by 0.28. Differences within a host missed by 0.14 eV, which is 90% of their mean size, though those over 0.2 eV had the right sign in 93% of pairs. The only three in oxides (Ga₂O₃ and ZnO) were all about 0.4 eV too shallow (34 to 71% of their depth). HSE06's gaps of GaN and AlN are 8% too narrow, and the other hybrids' 5 to 16% too wide. Oxides' gaps may be further off.", "relaxation_energies": "Missed. 20 were too large by 0.17 eV on average (53% of the measured mean), as an offset and not a factor, and the other hybrids' were larger still. In GaN about 0.07 eV of that comes from how the measured ones are defined. Changes within a host were good to 28%, and those over 0.1 eV had the right sign in 96% of pairs. Ten phonon energies were 37% too low, largely as they leave out the ions beyond the cell.", "light": "Missed. All 16 energies were too low, by 0.45 eV on average (17%; DD-r²SCAN's missed by 12% and HISS's by 11%) and by up to 1.3 in ZnO, though changes over 0.2 eV within a host all had the right sign. Ten widths in GaN were within 11% on average, but their order was unreliable.", "cross_sections": "Missed badly. 30 of 44 got a value. The 16 that release under three times their relaxation energy were off by a median factor of 10, and by up to 10⁵. The other 14 were off by a median factor of about 6,000, and by up to 10¹⁰ or more, nearly all too low, as were all 7 at attractive centres.", "barriers": "Missed. The cross-sections' own had a value for only 11, which missed by 0.02 eV on average, or as much as their size. Of the 16 classical barriers on the curves, 8 were under 0.1 eV, and the rest were 0.12 to 2.3 eV. So a high barrier or a small cross-section here doesn't show that the real capture is slow."}, "known_error": "A random sample, of 69 levels of 25 defects, was repeated in HSE06 in a cell about twice as large, at one k-point. In gaps over 2 eV the levels moved by 0.3% of the gap on average, the relaxation energies by 1.5% of their mean and the barriers by 5% of theirs. In narrower gaps those were 1.3%, 7% and 27%, the last mostly in a few cases. Cross-sections typically moved under twofold, but at worst by over 10⁵ (in Ge). By the later, fuller set of those repeats, about one in nine distances between the minima, and one in seven Huang–Rhys factors, moved by 10% or more. Searching 26 crossings in all coordinates changed their barriers by about 20% of their mean, and lowered 5 by over 0.1 eV. In a small cell, VASP's HSE06 repeated 172 sums of the two relaxation energies to 0.3% of their mean in the wider gaps, and to 0.5% in the narrower. In one more it ended in another electronic state, and was 55% higher. A barrier that rests on an extended curve is rough. Searching 61 defects again, with three times the random moves, found a lower state at 7 of their 183 stable charges (4%).", "definitions": "Q is the mass-weighted distance along the straight line from the higher charge's minimum (x = 0) to the lower's (x = 1). A charge's relaxation energy is its energy at the other's structure above its own minimum. Its phonon energy is from the cell's curvature along Q about that minimum, and its Huang–Rhys factor counts the phonons in its relaxation. A barrier on the curves is the least classical energy at which the two states meet, with the carrier at its band's edge. Tunnelling or a crossing off the line can make a real activation energy far lower, and a repulsive centre's field adds to it. Marcus's is (released − λ)²/4λ, for the mean relaxation energy λ, where the two are within twofold. A capture is inverted if it releases more than the final charge's relaxation energy. Light's energies are vertical ones, between the level and that band's edge. They're given where they lie in the gap and both charges keep the carrier on the defect, and don't show that it glows. A width is at half height, for a Gaussian. It takes one vibration along the line for all those in the cell, and so is narrower than they would give wherever soft and stiff ones both take part. A cross-section is for direct capture by many phonons alone, into one final structure, and is the coefficient over √(3kT/m), with the density-of-states mass. It leaves out capture through excited or hydrogen-like states, other vibrations, Auger capture and light, so a real one can be far larger. The carrier is taken to be in its band, though many oxides trap holes by themselves. A host's atom between the sites, with an empty site beside it, has sometimes just swung aside by about 1 Å, with its bonds whole. A small v is a vacancy.", "notes_with_values_in_HSE06_unless_they_name_another_method": ["In this host HSE06 traps a hole with no defect, about 0.11 eV from its band's edge. So a defect binds one only by as much as its level is deeper than that.", "Some of these results are doubtful; see the notes after them."], "band_gap_eV": {"HSE06": 5.72, "DD-r²SCAN": 6.58, "HISS": 6.58, "r²SCAN": 4.59}, "level_above_valence_band_eV": {"HSE06": 2.67, "DD-r²SCAN": 2.99, "HISS": 3.23, "r²SCAN": 1.89}, "distance_between_the_minima_u½Å": {"HSE06": 2.59, "DD-r²SCAN": 2.58, "HISS": 2.6, "r²SCAN": 2.49}, "longest_move_of_an_atom_Å": {"HSE06": 0.16, "DD-r²SCAN": 0.15, "HISS": 0.15, "r²SCAN": 0.15}, "part_of_each_relaxation_energy_from_ions_beyond_the_cell_eV": 0.28, "states": [{"charge": -1, "net_spin_μB": 0, "structure_in_HSE06": "One C lies on a 4-fold site of O, with 3 Hf at 2.22 to 2.31 Å, 1 La at 2.34 Å and 6 O at 2.59 to 2.82 Å. One La lies on a 7-fold site of Hf, with 6 O at 2.22 to 2.47 Å and 1 C at 2.34 Å. Those two atoms are 2.34 Å apart.", "relaxation_energy_eV": {"HSE06": 0.85, "DD-r²SCAN": 0.87, "HISS": 0.92, "r²SCAN": 0.76}, "phonon_energy_meV": {"HSE06": 27, "DD-r²SCAN": 27, "HISS": 28, "r²SCAN": 26}, "Huang_Rhys_factor": {"HSE06": 25.0, "DD-r²SCAN": 25.0, "HISS": 26.0, "r²SCAN": 22.0}}, {"charge": -2, "net_spin_μB": 1, "structure_in_HSE06": "One C lies on a 4-fold site of O, with 3 Hf at 2.15 to 2.20 Å, 1 La at 2.37 Å and 2 O at 2.65 to 2.76 Å. One La lies on a 7-fold site of Hf, with 6 O at 2.25 to 2.45 Å and 1 C at 2.37 Å. Those two atoms are 2.37 Å apart.", "relaxation_energy_eV": {"HSE06": 0.86, "DD-r²SCAN": 0.88, "HISS": 0.92, "r²SCAN": 0.79}, "phonon_energy_meV": {"HSE06": 27, "DD-r²SCAN": 28, "HISS": 28, "r²SCAN": 26}, "Huang_Rhys_factor": {"HSE06": 25.0, "DD-r²SCAN": 25.0, "HISS": 26.0, "r²SCAN": 23.0}}], "electron_capture": {"reaction": "C_O–La_Hf(-1) + e⁻ → C_O–La_Hf(-2)", "centre": "repulsive", "energy_released_eV": {"HSE06": 3.05, "DD-r²SCAN": 3.59, "HISS": 3.34, "r²SCAN": 2.7}, "Marcus's_barrier_eV": {"HSE06": 1.41, "DD-r²SCAN": 2.09, "HISS": 1.58, "r²SCAN": 1.18}, "emitted_light_eV": {"HSE06": 2.19, "DD-r²SCAN": 2.7, "HISS": 2.42, "r²SCAN": 1.9}, "its_width_at_0_K_eV": {"HSE06": 0.47, "DD-r²SCAN": 0.47, "HISS": 0.48, "r²SCAN": 0.45}, "absorbed_light_that_frees_the_carrier_eV": {"HSE06": 3.9, "DD-r²SCAN": 4.46, "HISS": 4.27, "r²SCAN": 3.46}, "doubts_on_the_cross_section": "In HSE06 the capture releases over three times its relaxation energy, where one vibration gives far too little, and other routes usually take over.", "direct_multiphonon_cross_section_at_300_K_cm²": {"HSE06": "under 1e-24", "DD-r²SCAN": "under 1e-24", "HISS": "under 1e-24", "r²SCAN": "under 1e-24"}, "in_HSE06": {"coupling_eV_per_u½Å": 0.011, "coupling_taken_at": "C_O–La_Hf(-2)", "Sommerfeld_factor_at_300_K": 0.009}}, "hole_capture": {"reaction": "C_O–La_Hf(-2) + h⁺ → C_O–La_Hf(-1)", "centre": "attractive", "energy_released_eV": {"HSE06": 2.67, "DD-r²SCAN": 2.99, "HISS": 3.23, "r²SCAN": 1.89}, "Marcus's_barrier_eV": {"HSE06": 0.96, "DD-r²SCAN": 1.28, "HISS": 1.44, "r²SCAN": 0.4}, "emitted_light_eV": {"HSE06": 1.82, "DD-r²SCAN": 2.12, "HISS": 2.31, "r²SCAN": 1.13}, "its_width_at_0_K_eV": {"HSE06": 0.46, "DD-r²SCAN": 0.47, "HISS": 0.48, "r²SCAN": 0.44}, "absorbed_light_that_frees_the_carrier_eV": {"HSE06": 3.53, "DD-r²SCAN": 3.88, "HISS": 4.16, "r²SCAN": 2.68}, "doubts_on_the_cross_section": "In HSE06 the capture releases over three times its relaxation energy, where one vibration gives far too little, and other routes usually take over. With the coupling at C_O–La_Hf(-2) instead, HSE06 gives 1.1e-24 cm². An attractive centre often captures much faster through its hydrogen-like states.", "direct_multiphonon_cross_section_at_300_K_cm²": {"HSE06": 4.8e-23, "DD-r²SCAN": "under 1e-24", "HISS": "under 1e-24", "r²SCAN": 2.4e-18}, "in_HSE06": {"coupling_eV_per_u½Å": 0.0061, "coupling_taken_at": "C_O–La_Hf(-1)", "Sommerfeld_factor_at_300_K": 30.0, "coefficient_at_300_K_cm³_per_s": 3.2e-16, "cross_section_cm²": {"150 K": 5.5e-24, "450 K": 6.1e-22}, "its_activation_energy_near_300_K_eV": 0.13}}, "agreement_between_methods": {"the_level_lies": {"in the gap's lower half": "HSE06, DD-r²SCAN, HISS and r²SCAN"}, "the_lower_barrier_on_the_curves_is": {"the hole's": "HSE06, DD-r²SCAN, HISS and r²SCAN"}, "the_electron's_capture_is": {"inverted": "HSE06, DD-r²SCAN, HISS and r²SCAN"}, "the_hole's_capture_is": {"inverted": "HSE06, DD-r²SCAN, HISS and r²SCAN"}, "range_of_λ_among_the_hybrids_as_percent_of_its_mean": 8}, "atoms_in_HSE06": {"orbital_that_takes_the_carrier": "By Löwdin's projections at x = 0.5 and one k-point, which can make like atoms differ, it has 57% on C1 (mostly p) and 12% on La1 (mostly d), and 1% on the half of the atoms that is furthest from the defect.", "bonds_and_near_distances_that_change_most_Å_from_-1_to_-2": ["Hf3–C1 2.307 → 2.198", "Hf2–C1 2.277 → 2.204", "Hf1–C1 2.222 → 2.151", "Hf3–O11 2.061 → 2.119", "Hf2–O12 2.045 → 2.102", "Hf1–O10 2.099 → 2.153"], "columns": "atom | place at x = 0, in Å from the defect's middle | move to x = 1, in Å | moments at x = 0 and 1, in μB | Bader charges likewise", "nearest_atoms": ["C1 | 0.64 -0.55 0.81 | -0.04 -0.01 -0.01 | 0.00 0.55 | -1.19 -1.59", "La1 | -0.64 0.55 -0.81 | -0.01 0.04 -0.04 | 0.00 0.14 | 2.11 2.09", "Hf1 | 1.18 1.12 2.17 | -0.03 -0.08 -0.04 | 0.00 0.06 | 2.66 2.63", "O1 | -1.90 -1.16 -0.15 | -0.03 0.04 0.00 | 0.00 0.01 | -1.34 -1.34", "O2 | -2.51 1.68 -1.30 | -0.07 0.01 -0.01 | 0.00 0.01 | -1.33 -1.35", "Hf2 | 1.59 -2.08 -0.59 | -0.04 0.04 0.06 | 0.00 0.05 | 2.69 2.67", "Hf3 | -1.16 -1.68 1.71 | 0.06 0.04 -0.03 | 0.00 0.05 | 2.68 2.64", "O3 | 0.12 2.21 0.62 | 0.00 0.02 -0.01 | 0.00 0.01 | -1.39 -1.39", "O4 | -1.43 -0.14 -2.97 | -0.02 -0.01 -0.04 | 0.00 0.00 | -1.34 -1.35", "O5 | 1.03 -0.66 -2.05 | 0.01 0.00 -0.03 | 0.00 0.01 | -1.39 -1.40", "O6 | 0.56 2.21 -2.19 | 0.03 0.01 -0.02 | 0.00 0.00 | -1.39 -1.39", "O7 | 0.05 -0.60 3.33 | -0.02 0.02 0.05 | 0.00 0.03 | -1.39 -1.40", "O8 | 2.25 -2.62 1.39 | 0.10 -0.12 -0.02 | 0.00 0.03 | -1.34 -1.36", "O9 | 2.87 -0.08 2.39 | 0.03 -0.02 0.01 | 0.00 0.01 | -1.35 -1.36", "O11 | -2.90 -2.75 1.44 | 0.02 -0.01 -0.02 | 0.00 0.00 | -1.36 -1.36", "O12 | 2.75 -3.64 -1.22 | 0.00 0.03 -0.01 | 0.00 0.00 | -1.36 -1.36"]}, "curves_in_HSE06": {"columns": "x | Q in u½Å | the cell's energy in eV above its own minimum, of C_O–La_Hf(-1) | of C_O–La_Hf(-2). Brackets mark a point that the curve leaves out, as one charge's electrons are changing their state there or before it, and a dash one that wasn't obtained.", "points": ["-2.15 | -5.57 | 2.598 | 5.528", "-1.58 | -4.08 | 1.399 | 3.742", "-1.03 | -2.67 | 0.600 | 2.349", "-0.50 | -1.29 | 0.140 | 1.289", "0.00 | 0.00 | 0.000 | 0.580", "0.25 | 0.65 | 0.035 | 0.328", "0.50 | 1.30 | 0.141 | 0.147", "0.75 | 1.94 | 0.317 | 0.037", "1.00 | 2.59 | 0.564 | 0.000", "1.49 | 3.86 | 1.247 | 0.143", "2.00 | 5.18 | 2.241 | 0.605", "2.51 | 6.51 | 3.514 | 1.406", "3.04 | 7.89 | 5.091 | 2.606"]}, "host_crystal": {"primitive_cell_Å": ["5.1136 0.0000 -0.0068", "0.0000 5.1816 0.0000", "-0.8647 0.0000 5.2237"], "supercell_matrix": [[-1, 2, -1], [1, 2, 1], [2, -1, -1]], "nearest_image_Å": 12.4, "means_over_directions_in_r²SCAN": {"optical_permittivity": 4.55, "static_permittivity": 17.6, "mean_longitudinal_optical_phonon_meV": 83}, "masses_of_one_band_and_valley_in_HSE06": {"electron": {"density_of_states": 1.6, "harmonic_mean": 1.3}, "hole": {"density_of_states": 3.1, "harmonic_mean": 2.7}}}, "notes_on_the_results": {"notes_with_values_in_HSE06_unless_they_name_another_method": ["This C_O–La_Hf(-1) lies 1.04 eV above the lowest that was found at that charge, and so is metastable. The level between the two charges' lowest states is at 3.71 eV from the valence band's edge.", "At its own structure C_O–La_Hf(-1) has a lower electronic state than the one whose values are given: by 0.07 eV in HSE06 (net spin 0 μB), 0.21 eV in DD-r²SCAN (net spin 0 μB), 0.14 eV in HISS (net spin 0 μB) and 0.12 eV in r²SCAN (net spin 0 μB).", "At the other charge's structure C_O–La_Hf(-1) has a lower electronic state than the one whose values are given: by 0.13 eV in HSE06 (net spin 0 μB), 0.28 eV in DD-r²SCAN (net spin 0 μB), 0.20 eV in HISS (net spin 0 μB) and 0.18 eV in r²SCAN (net spin 0 μB)."]}, "run_times": ["HSE06 relaxation and search for lower electronic states in our DFT code, 4 runs (144 atoms): 32 to 213 s each on one H100.", "HSE06 in our DFT code: both charges' relaxations, the points of both curves, and the searches for lower electronic states (144 atoms): 467 s on one H100.", "HSE06 relaxation of the perfect supercell, and band edges in the primitive cell, in our DFT code (144 atoms): 19 s on one H200.", "HSE06 electron–phonon couplings with the band edges in our DFT code (144 atoms): 160 s on one H100.", "DD-r²SCAN in our DFT code: both charges' relaxations, the points of both curves, and the searches for lower electronic states (144 atoms): 640 s on one H100.", "DD-r²SCAN relaxation of the perfect supercell, and band edges in the primitive cell, in our DFT code (144 atoms): 17 s on one H200.", "HISS in our DFT code: both charges' relaxations, the points of both curves, and the searches for lower electronic states (144 atoms): 637 s on one H100.", "HISS relaxation of the perfect supercell, and band edges in the primitive cell, in our DFT code (144 atoms): 49 s on one H200.", "r²SCAN in our DFT code: both charges' relaxations, the points of both curves, and the searches for lower electronic states (144 atoms): 2,735 s on 32 vCPUs (Intel Xeon 6975P-C).", "r²SCAN relaxation of the perfect supercell, and band edges in the primitive cell, in our DFT code (144 atoms): 20 s on 32 vCPUs (AMD EPYC)."]}